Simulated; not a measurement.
{"formula": "Sr2InNbO6", "space_group": "P2_1/c", "property": "relaxed structure and ground state", "method": {"name": "revPBE", "program": "dft", "in_general": "The crystal is relaxed with density functional theory in a plane-wave PAW code, using revPBE, a GGA functional, with spin. DFT starts from a learned potential's guess (PET-MAD or PET-OMat) where that lies near the starting structure, and from the starting structure too where the guess goes far. A few collinear magnetic orders are tried wherever a moment survives, and the relaxation keeps the starting symmetry unless such an order lowers it. All this is at 0 K, for perfectly ordered crystals, without zero-point energy, spin–orbit coupling, a Hubbard U or long-range dispersion forces."}, "values": {"volume_Å3_per_atom": 14.05, "density_g_per_cm3": 5.66, "formation_energy_eV_per_atom": -2.441, "band_gap_eV": 3.41, "least_direct_gap_eV": 3.54, "magnetic_order": "none"}, "structure": {"cell": {"a": 5.811, "b": 5.869, "c": 10.093, "beta": 125.26}, "sites": [["Sr", "4e", 0.2426, 0.0326, 0.7494], ["In", "2a", 0, 0, 0], ["Nb", "2d", 0.5, 0, 0.5], ["O", "4e", 0.1902, 0.2037, 0.4637], ["O", "4e", 0.2583, 0.7264, 0.4603], ["O", "4e", 0.3339, 0.0187, 0.2618]], "relaxed_in": "revPBE", "starting_structure": "a measured one from the Crystallography Open Database", "before_relaxation": {"space_group": "P2_1/c", "cell": {"a": 5.735, "b": 5.742, "c": 9.933, "beta": 125.26}, "sites": [["Sr", "4e", 0.2468, 0.0214, 0.7514], ["In", "2a", 0, 0, 0], ["Nb", "2d", 0.5, 0, 0.5], ["O", "4e", 0.1906, 0.2121, 0.4663], ["O", "4e", 0.2542, 0.7243, 0.4663], ["O", "4e", 0.328, 0.0134, 0.2606]]}}, "measured": ["Measured at an unlisted temperature: a = 5.735 Å, b = 5.742 Å, c = 9.933 Å and β = 125.26° (Journal of Solid State Chemistry 179, 551, 2006; COD 1528928). The relaxed volume is 5.2% larger. In the measured cell, the relaxed fractional coordinates put every atom within 0.08 Å of its measured place."], "notes_on_the_results": {"notes": ["Relaxed Sr₂InNbO₆: space group P2_1/c, 20 atoms in the primitive cell, 14.05 Å³ per atom, 5.66 g/cm³", "Neighbours: Sr has 10 O (8 at 2.55 to 2.91 and 2 at 3.27 to 3.30 Å) [2 more O at 3.46 to 3.47 Å]. In has 6 O (4 at 2.20 and 2 at 2.21 Å) [InO₆ octahedron]. Nb has 6 O (4 at 2.01 and 2 at 2.02 Å) [NbO₆ octahedron]. O1 has 1 Nb at 2.01 Å, 1 In at 2.20 Å (Nb–O–In 157°) and 3 Sr (1 at 2.58, 1 at 2.81 and 1 at 2.90 Å). O2 has 1 Nb at 2.02 Å, 1 In at 2.21 Å (Nb–O–In 156°) and 3 Sr (1 at 2.57, 1 at 2.80 and 1 at 2.91 Å). O3 has 1 Nb at 2.01 Å, 1 In at 2.20 Å (Nb–O–In 156°) and 4 Sr (2 at 2.55 to 2.67 and 2 at 3.27 to 3.30 Å). The shortest Sr–In distance is 3.43 Å and Sr–Nb 3.43 Å.", "Formation energy: −2.441 eV per atom, from fcc Sr (space group Fm-3m, ferromagnetic in revPBE, unlike the real metal), tetragonal In (space group I4/mmm), bcc Nb (space group Im-3m) and O₂ molecules.", "Magnetism: no moments survive from a start with parallel spins.", "Band gap (revPBE): 3.41 eV, indirect, from a point near k = (0.29, 0.27, −0.33) to Γ. The least direct gap is 3.54 eV, at Γ. Here k is in the reciprocal axes of the conventional cell."]}, "run_times": {"this_calculation": ["revPBE single point, 2 runs (20 atoms): 10 s (36 k-points, spin-polarised) and 16 s (150 k-points) on 4 vCPUs (AMD EPYC).", "revPBE relaxation (20 atoms, 36 k-points, 7 steps): 12 s on 4 vCPUs (AMD EPYC).", "revPBE single point with band energies (20 atoms, 36 k-points, bands at 97 k-points): 21 s on 16 vCPUs (Intel Xeon).", "revPBE single point with band energies, 2 runs (20 atoms, 36 k-points): 8 s (bands at 15 k-points) and 12 s (bands at 40 k-points) on 4 vCPUs (AMD EPYC).", "Together these used 9.5 vCPU-minutes."]}}